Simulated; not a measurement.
{"formula": "MnNb4S8", "space_group": "P6_3/mmc", "property": "surface energy and work function", "of": {"face": "(0 0 0 1)", "termination": "half a plane of Mn, with 4 S at 1.56 Å beneath it as cut"}, "method": {"name": "r²SCAN on a slab", "program": "dft", "known_error": "In our r²SCAN tests on four faces of Fe and Ni, work functions were 0.25 to 1.0 eV too low, and Fe's mean surface energy matched measurement; other magnets' are untested."}, "notes": ["The slab was started in the crystal's magnetic order, and no other was tried at the face.", "The surface stress is rough: in our test on one face of a metal, it went from 0.8 to 1.9 N/m with the mesh and the thickness.", "The moments are sizes, for each element's outermost atoms, however deep those lie. Each is within a sphere whose radius is about 0.4 of its atom's shortest bond, so a change in that bond at the face changes the value by that alone.", "The cut leaves half of one plane on each side, and a face that ends in a whole plane can have very different values.", "The cut breaks 7.7 Mn–S (2.51 Å) and 2.6 Mn–Nb (3.12 Å) bonds per nm², for the two new faces together.", "The slab is bare and stoichiometric. A learned potential (PET-OMat) chose its cut and starting positions, from which r²SCAN relaxed it. A reconstruction may have been missed, and no other thickness was tried.", "The remaining notes are on the crystal's structure and ground state.", "Without a U, r²SCAN can turn an insulating sulfide or selenide with moments into a metal, as r²SCAN did GaV₄S₈ in our tests, though most such metals had no gap in HSE06 either.", "r²SCAN can give a metal moments that are too large, or that the real one lacks, and can choose the wrong order."], "values": {"surface_energy_J_per_m2": 0.48, "work_function_eV": 4.46, "tensile_surface_stress_averaged_over_directions_N_per_m": -0.1, "outer_atoms_move_out_from_slab_middle_A": {"Mn": -0.33}, "moment_within_spheres_of_topmost_atoms_μB": {"Mn": 4.0}, "their_moment_within_spheres_in_the_crystal_μB": {"Mn": 4.08}}, "structure": {"cell": {"a": 6.714, "c": 12.489}, "sites": [["Mn", "2a", 0, 0, 0], ["Nb", "2b", 0, 0, 0.25], ["Nb", "6h", 0.5064, 1.0128, 0.25], ["S", "4f", "1/3", "2/3", 0.6224], ["S", "12k", 0.168, 0.336, 0.1262]], "relaxed_in": "r²SCAN", "starting_structure": "a measured one from the Crystallography Open Database", "slab": {"atoms": 52, "thickness_A": 12.5, "surface_cell": {"a": 6.71, "b": 11.63, "gamma": 90.0}}}, "ground_state": {"method": "r²SCAN", "program": "dft", "energy_above_hull_meV_per_atom": 0, "magnetic_order": "ferromagnetic"}, "notes_on_the_results": {"notes": ["Another cut of this face gives 0.53 J/m², as the mean of its two sides."]}, "run_times": {"this_property": ["The learned potential PET-OMat, first guess at the structure, which DFT may not use (26 atoms): 8 s on 4 vCPUs (AMD EPYC).", "The learned potential PET-OMat, screening and relaxations of candidate slabs, 4 runs: from 69 s (at most 96 atoms, 1 face) to 4.5 min (at most 158 atoms, 9 faces) on 16 vCPUs (AMD EPYC), summing to 8.2 min.", "r²SCAN relaxation in a fixed cell, 4 runs (spin-polarised, cell with vacuum): from 34 s (26 atoms, 36 k-points, 4 steps) to 5.4 min (52 atoms, 18 k-points, 8 steps) on 16 vCPUs (AMD EPYC), summing to 10 min.", "r²SCAN single point, 8 runs (spin-polarised): from 42 s (26 atoms, 81 k-points, cell with vacuum) to 4.8 min (52 atoms, 36 k-points, cell with vacuum) on 16 vCPUs (AMD EPYC), summing to 18 min.", "Together these used 9.8 vCPU-hours.", "These runs were for 4 cuts of its faces together."]}}